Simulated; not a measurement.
{"formula": "SrNi2Si", "space_group": "Pmmn", "property": "orbital make-up of the electronic states", "method": {"name": "r²SCAN, with Löwdin's projections of the states", "program": "our DFT code", "known_error": "In our tests on 61 crystals, our DFT code and VASP agreed within 0.05 eV on a centre and 1 point on a share nine times in ten, but another choice of orbitals often changes a share by 10 to 60% of itself, and typically moves a centre by 0.1 eV, or by 0.3 for an early metal's d and 0.7 for a metal's p."}, "notes": ["Our DFT code projects the states on free atoms' orbitals, made orthogonal by Löwdin's method, and our own script averages over energy, so counts and shares are approximate.", "A shell's centre is the mean energy of the middle 80% of its filled states, over all its element's atoms, and its marks are the means around their 10% and 90% points. Its count includes its share of the bonds, so a formally empty shell has one too.", "Energies are from the Fermi level, and states are counted down to −12 eV, or −17 for Si 3p. A shell may have gaps between its marks, so its centre is a mean and needn't be a level. Weight in a distant band can pull a mark far out, and the centre too.", "Densities of states are of both spins, and are converged to about 5%, except beside narrow peaks and in dips. Those at the Fermi level are averaged over about 0.1 eV, so beside a steep edge they take in its tail.", "The rest of the states lies in shells that aren't named, such as most elements' outer s, or in no orbital, as between the atoms. Most metals' empty p shells aren't projected on, so their neighbours' counts and shares take in part of that weight.", "The empty d shell of Sr is projected on for the shares, and not for the counts.", "The d shell of Sr is wide enough to take in part of the neighbours' states, so its weight at the Fermi level can be too high."], "values": {"filled_shells": {"Ni 3d": {"electrons_per_atom": 9.0, "centre_eV": -2.09, "lower_mark_eV": -3.7, "upper_mark_eV": -1.0}, "Si 3p": {"electrons_per_atom": 3.5, "centre_eV": -3.57, "lower_mark_eV": -5.5, "upper_mark_eV": -0.9}}, "states_at_the_fermi_level_per_eV_per_atom": 0.33, "mean_states_per_eV_per_atom_in_ranges_from_the_fermi_level": {"−1.5 to 0 eV": 1.04, "−0.3 to 0 eV": 0.32, "0 to 0.3 eV": 0.48, "0 to 1.5 eV": 0.6}, "shares_at_the_fermi_level_percent": {"Ni 3d": 48, "Si 3p": 19, "Sr 4d": 16, "the rest": 17}, "states_at_the_fermi_level_per_eV_per_atom_of_its_element": {"Sr 4d": 0.22, "Ni 3d": 0.32, "Si 3p": 0.25}}, "structure": {"origin_choice": 2, "cell": {"a": 3.991, "b": 6.469, "c": 5.682}, "sites": [["Sr", "2a", 0.25, 0.25, 0.1187], ["Ni", "4e", 0.25, 0.064, 0.6016], ["Si", "2b", 0.25, 0.75, 0.4028]], "relaxed_in": "r²SCAN", "starting_structure": "a calculated one from the Open Quantum Materials Database"}, "ground_state": {"method": "r²SCAN", "program": "our DFT code", "energy_above_hull_meV_per_atom": 0, "magnetic_order": "none"}, "notes_on_the_results": {"notes": ["Within 1.5 eV of the Fermi level the density of states, per eV and atom and averaged over about 0.1 eV, is highest (2.52) at −1.15 eV. It stays above half of that from −2.98 to −0.88 eV. Within 1.5 eV of the Fermi level it is lowest (0.32) at −0.25 eV."]}, "run_times": {"this_property": ["Our DFT code, r²SCAN single point with density of states, 2 runs (8 atoms, 324 k-points, 2,040-point k-mesh for the density of states): 11 to 29 s each on 16 vCPUs (AMD EPYC).", "Of these, the runs added for the analysis of the shells used 2.9 vCPU-minutes.", "Of these, the runs added for the analysis of the Fermi level used 7.7 vCPU-minutes."]}}